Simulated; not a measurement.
{"material": "amorphous Sn₇₈Al₂₂ oxide", "family": "amorphous oxide semiconductors", "design": {"base": "Sn", "second": "Al", "second_percent": 22, "third": null, "third_percent": 0, "fourth": null, "fourth_percent": 0}, "nominal_atomic_percent": {"Al": 7.61, "O": 65.4, "Sn": 26.99}, "method": "The learned potential PET-MAD-S 1.6 cooled 6 melts of about 103 atoms (starting temperature 3200 to 3600 K) at 70 to 78 K/ps, with its pressure corrected to DFT's, to 45% of their starting temperature, and then to 300 K in a few ps. r²SCAN+rVV10 then relaxed each glass's atoms and volume at 0 K. Springs kept the hot anions from pairing. So fast a quench leaves more disorder than a real glass has, and the composition may really crystallise or unmix. VASP then calculated the cells in r²SCAN+rVV10 at one k-point, without spin. A cell counts as relaxed if no force is over 0.15 eV/Å. A learned potential proposes how the ions follow a strain or a field, and directions in which it slides are pinned. That can leave one cell's modulus a fifth too high. The moduli are Voigt's averages, an upper bound. Neighbours are counted within 1.32 times the cation's usual distance to its three nearest anions, and their means are over the cations. The mean bond length averages each kind of bond's median. The formation energy is from the elements' crystals and molecules, whose runs had their own cutoff and k-meshes, with no correction. The electrons' responses are plain r²SCAN's. ε∞ is from our DFT code, by perturbation theory on a 3×3×3 mesh, with the cells as VASP had relaxed them. The ions' part of κ is VASP's, with Born charges from a finite field at one k-point. The spectrum is VASP's, of independent electrons on a 3×3×3 mesh, with the empty bands raised by HSE06's shift. Tauc's line is fitted where α is 30,000 to 200,000 per cm, and no gap is given where it ends well below the cells' lowest transitions. The index is at 633 nm, from our DFT code's ε∞, with that spectrum's dispersion.", "check_against_measurements": {"summary": "Against measurements on dense films and bulk glasses of oxides and oxynitrides, this method's mean error, and its root-mean-square error in a change, were: density 1% low and 5% (45 cases); Young's modulus 18% low and 21% (29 cases); index 1% high and 3% (34 cases); dielectric constant κ 3% low and 37% (76 cases); Tauc gap 13% low and 23% (31 cases, and 1 with no value). Over amorphous materials of all sorts, they were 1% high and 2% for 50 bond lengths, and 1% high and 13% for 53 coordination numbers. No formation energy or thermal conductivity was compared. Those cases had ε∞ from VASP's finite field at one k-point, so the index and κ with our DFT code's ε∞ haven't been compared with measurements.", "properties": {"density": {"bar": "met", "least_change_taken_as_resolved": "12%"}, "Young's modulus": {"bar": "missed, with an error in a change of 21% (23% among films), against a bar of 11% and 64% for predicting no change", "least_change_taken_as_resolved": "26%"}, "refractive index": {"bar": "missed, with an error in a change of 4.1% among films, against a bar of 3.5% and 19% for predicting no change", "least_change_taken_as_resolved": "7%"}, "dielectric constant κ": {"bar": "missed, with an error in a change of 37% (45% among films), against a bar of 15% and 90% for predicting no change", "least_change_taken_as_resolved": "57%"}, "mean bond length": {"bar": "missed, with an error in a change of 2.7% among films, against a bar of 2% and 22% for predicting no change", "least_change_taken_as_resolved": "4%"}, "mean coordination number": {"bar": "missed, with an error in a change of 13% (15% among films), against a bar of 10% and 69% for predicting no change", "least_change_taken_as_resolved": "17%"}}}, "density_g_per_cm3": {"mean": 5.982, "standard_error": 0.035, "cells": 6}, "youngs_modulus_gpa": {"mean": 126.73, "standard_error": 5.713, "cells": 6}, "refractive_index": {"mean": 2.052, "standard_error": 0.01, "cells": 4}, "static_dielectric_constant": {"mean": 15.067, "standard_error": 1.023, "cells": 4}, "tauc_gap_ev": {"mean": 2.477, "standard_error": 0.065, "cells": 4}, "mean_coordination": {"mean": 5.626, "standard_error": 0.061, "cells": 6}, "mean_bond_length_angstrom": {"mean": 2.021, "standard_error": 0.002, "cells": 6}, "formation_energy_ev_per_atom": {"mean": -2.011, "standard_error": 0.006, "cells": 6}, "reuss_lower_bound_on_youngs_modulus_gpa": 112.947, "neighbours": {"Al": {"O": {"number": 4.854, "median_distance_angstrom": 1.837}}, "O": {"Al": {"number": 0.577, "median_distance_angstrom": 1.837}, "Sn": {"number": 2.403, "median_distance_angstrom": 2.065}}, "Sn": {"O": {"number": 5.849, "median_distance_angstrom": 2.065}}}, "spectrum": {"note": "Near and below the gap it includes the defect states that so fast a quench leaves.", "photon_energy_ev": [1.5, 2.0, 2.5, 3.0, 3.5, 4.0, 4.5, 5.0, 5.5], "epsilon_2": [0.0, 0.0, 0.012, 0.12, 0.402, 0.658, 1.035, 1.19, 1.421]}, "notes_on_the_results": {"remarks": ["HSE06's highest filled and lowest empty levels at Γ, which may be a defect's, lie 2.39, 2.45, 2.57, 2.18 eV apart in the cells. It puts the six levels on each side of the gap 1.12 eV further apart, on average, than r²SCAN does.", "Tauc's line is fitted to the cells' mean r²SCAN spectrum of independent electrons, raised by that much, where α is 30,000 to 200,000 cm⁻¹. α first reaches 10,000 cm⁻¹ at 3.05 eV and 100,000 cm⁻¹ at 4.45 eV.", "The cells' own indices are 2.025, 2.049, 2.073, 2.061, and those cells' mean density is 5.976 g/cm³."]}, "run_times": ["melt and quench on the learned potential PET-MAD-S 1.6, 6 runs (101 to 104 atoms): 5,962 to 11,098 s each on 4 vCPUs (AMD EPYC).", "r²SCAN response to a field in our DFT code, 4 runs (101 to 104 atoms): 27 to 30 s each on one H100."]}